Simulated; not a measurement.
{"formula": "La3CuZn", "space_group": "Cmcm", "property": "electric field gradients and quadrupole couplings", "method": {"name": "r²SCAN", "program": "dft", "known_error": "In our tests on 74 crystals, none a known magnet or with a U, 83 quadrupole couplings lay typically 10% from the measured ones, but small ones can be far off, and in four salts with nearly degenerate d orbitals Fe's Mössbauer splittings were mostly 1.6 to 3 times too large."}, "notes": ["The gradients are for atoms at rest. Vzz is the tensor's principal value of largest size. A coupling is the size of eQVzz/h, for the isotope's tabulated quadrupole moment Q (Stone, IAEA, INDC(NDS)-0833, 2021). A site's number counts its element's sites in the structure's order.", "At La1, La2, La3 and Zn, a coarser mesh of k-points may change the gradient by up to a quarter, or by 0.04 × 10²¹ V/m² where it is small.", "The gradients are those of the magnetic state, whose order, uneven filling of the orbitals or slight distortion can give a site a gradient or an asymmetry that the structure's symmetry forbids. Where it makes a site's atoms differ, the largest is given. An NQR line leaves out the hyperfine field of that order, which would split it."], "caution": "Some of these results are doubtful; see the notes after them.", "values": {"sites": {"La1": {"Vzz_1e21_V_per_m2": 2.95, "asymmetry": 0.04, "isotope": "139La", "quadrupole_coupling_size_MHz": 14.7, "highest_NQR_line_MHz": 3.15}, "La2": {"Vzz_1e21_V_per_m2": 4.52, "asymmetry": 0.02, "isotope": "139La", "quadrupole_coupling_size_MHz": 22.5, "highest_NQR_line_MHz": 4.83}, "La3": {"Vzz_1e21_V_per_m2": 3.41, "asymmetry": 0.11, "isotope": "139La", "quadrupole_coupling_size_MHz": 17.0, "highest_NQR_line_MHz": 3.64}, "Cu": {"Vzz_1e21_V_per_m2": -0.26, "asymmetry": 0.44, "Vzz_axis": "along b", "isotope": "63Cu", "quadrupole_coupling_size_MHz": 1.36, "highest_NQR_line_MHz": 0.704}, "Zn": {"Vzz_1e21_V_per_m2": -0.29, "asymmetry": 0.06, "isotope": "67Zn", "quadrupole_coupling_size_MHz": 0.844, "highest_NQR_line_MHz": 0.253}}}, "structure": {"cell": {"a": 5.303, "b": 19.884, "c": 5.295}, "sites": [["La", "4c", 0, 0.0685, 0.25], ["La", "4c", 0, 0.2492, 0.25], ["La", "4c", 0, 0.4292, 0.25], ["Cu", "4c", 0, 0.6566, 0.25], ["Zn", "4c", 0, 0.8437, 0.25]], "relaxed_in": "r²SCAN", "starting_structure": "a calculated one from the Alexandria database"}, "ground_state": {"method": "r²SCAN", "program": "dft", "energy_above_hull_meV_per_atom": 39, "magnetic_order": "antiferromagnetic"}, "notes_on_the_results": {"notes": ["At Cu, a coarser mesh of k-points changes the gradient by 15%.", "By Löwdin's projections, Cu's d orbitals hold 9.71 electrons, and dxy + dx²−y² − (dxz + dyz)/2 − dz² is 0.00, with z along the axis of Vzz. These counts move charge from anions to cations, so they compare only between sites with like neighbours, and to about 0.03 electron. A positive imbalance makes Vzz more positive, but uneven p orbitals, which aren't counted, often outweigh it.", "The remaining notes are on the crystal's structure and ground state.", "DFT often gives a metal weak moments that the real one lacks, so this one's may not be real."]}, "run_times": {"this_property": ["r²SCAN single point with electric field gradients, 2 runs (20 atoms, spin-polarised): 2.0 min (168 k-points) and 2.9 min (324 k-points) on 16 vCPUs (AMD EPYC).", "r²SCAN single point (20 atoms, 168 k-points, spin-polarised): 2.3 min on 16 vCPUs (AMD EPYC).", "Together these used 1.9 vCPU-hours."]}}